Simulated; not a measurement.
{"material": "amorphous Ti₆₂Pb₃₈ oxide", "family": "optical oxide films and glasses", "design": {"base": "Ti", "second": "Pb", "second_percent": 38, "third": null, "third_percent": 0, "fourth": null, "fourth_percent": 0}, "nominal_atomic_percent": {"O": 61.83, "Pb": 14.5, "Ti": 23.66}, "method": "The learned potential PET-MAD-S 1.6 cooled 6 melts of about 101 atoms (starting temperature 3200 to 3700 K) at 70 to 81 K/ps, with its pressure corrected to DFT's, to 45% of their starting temperature, and then to 300 K in a few ps. r²SCAN+rVV10 then relaxed each glass's atoms and volume at 0 K. Springs kept the hot anions from pairing. So fast a quench leaves more disorder than a real glass has, and the composition may really crystallise or unmix. VASP then calculated the cells in r²SCAN+rVV10 at one k-point, without spin. A cell counts as relaxed if no force is over 0.15 eV/Å. A learned potential proposes how the ions follow a strain or a field, and directions in which it slides are pinned. That can leave one cell's modulus a fifth too high. The moduli are Voigt's averages, an upper bound. Neighbours are counted within 1.32 times the cation's usual distance to its three nearest anions, and their means are over the cations. The mean bond length averages each kind of bond's median. The formation energy is from the elements' crystals and molecules, whose runs had their own cutoff and k-meshes, with no correction. The electrons' responses are plain r²SCAN's. The spectrum is of independent electrons on a finer mesh, with the empty bands raised by HSE06's shift. Tauc's line is fitted where α is 30,000 to 200,000 per cm, and no gap is given where it ends well below the cells' lowest transitions. The index is at 633 nm, from ε∞ in a finite field, with that spectrum's dispersion.", "check_against_measurements": {"summary": "Against measurements on dense films and bulk glasses of oxides and oxynitrides, this method's mean error, and its root-mean-square error in a change, were: density 1% low and 5% (45 cases); Young's modulus 18% low and 21% (29 cases); index 1% high and 3% (34 cases); dielectric constant κ 3% low and 37% (76 cases); Tauc gap 13% low and 23% (31 cases, and 1 with no value). Over amorphous materials of all sorts, they were 1% high and 2% for 50 bond lengths, and 1% high and 13% for 53 coordination numbers. No formation energy or thermal conductivity was compared.", "properties": {"density": {"bar": "met", "least_change_taken_as_resolved": "12%"}, "Young's modulus": {"bar": "missed, with an error in a change of 21% (23% among films), against a bar of 11% and 64% for predicting no change", "least_change_taken_as_resolved": "26%"}, "refractive index": {"bar": "missed, with an error in a change of 4.1% among films, against a bar of 3.5% and 19% for predicting no change", "least_change_taken_as_resolved": "7%"}, "dielectric constant κ": {"bar": "missed, with an error in a change of 37% (45% among films), against a bar of 15% and 90% for predicting no change", "least_change_taken_as_resolved": "57%"}, "Tauc gap": {"bar": "missed, with an error in a change of 23%, against a bar of 9% and 39% for predicting no change", "least_change_taken_as_resolved": "26%"}, "mean bond length": {"bar": "missed, with an error in a change of 2.7% among films, against a bar of 2% and 22% for predicting no change", "least_change_taken_as_resolved": "4%"}, "mean coordination number": {"bar": "missed, with an error in a change of 13% (15% among films), against a bar of 10% and 69% for predicting no change", "least_change_taken_as_resolved": "17%"}}}, "density_g_per_cm3": {"mean": 5.906, "standard_error": 0.053, "cells": 6}, "youngs_modulus_gpa": {"mean": 63.289, "standard_error": 2.999, "cells": 6}, "refractive_index": {"mean": 2.373, "standard_error": 0.008, "cells": 4}, "static_dielectric_constant": {"mean": 28.321, "standard_error": 1.537, "cells": 4}, "tauc_gap_ev": {"mean": 3.591, "standard_error": 0.036, "cells": 4}, "mean_coordination": {"mean": 5.53, "standard_error": 0.032, "cells": 6}, "mean_bond_length_angstrom": {"mean": 2.164, "standard_error": 0.007, "cells": 6}, "formation_energy_ev_per_atom": {"mean": -2.732, "standard_error": 0.006, "cells": 6}, "reuss_lower_bound_on_youngs_modulus_gpa": 56.558, "neighbours": {"O": {"Pb": {"number": 1.391, "median_distance_angstrom": 2.532}, "Ti": {"number": 2.021, "median_distance_angstrom": 1.91}}, "Pb": {"O": {"number": 5.943, "median_distance_angstrom": 2.532}}, "Ti": {"O": {"number": 5.278, "median_distance_angstrom": 1.91}}}, "spectrum": {"note": "Near and below the gap it includes the defect states that so fast a quench leaves.", "photon_energy_ev": [2.6, 3.1, 3.6, 4.1, 4.6, 5.1, 5.6, 6.1, 6.6], "epsilon_2": [0.0, 0.0, 0.016, 0.746, 2.62, 4.877, 6.4, 6.652, 6.635]}, "notes_on_the_results": {"remarks": ["HSE06's highest filled and lowest empty levels at Γ, which may be a defect's, lie 3.73, 3.55, 3.71, 3.78 eV apart in the cells. It puts the six levels on each side of the gap 0.93 eV further apart, on average, than r²SCAN does.", "Tauc's line is fitted to the cells' mean r²SCAN spectrum of independent electrons, raised by that much, where α is 30,000 to 200,000 cm⁻¹. α first reaches 10,000 cm⁻¹ at 3.80 eV and 100,000 cm⁻¹ at 4.35 eV.", "The cells' own indices are 2.381, 2.352, 2.370, 2.391, and those cells' mean density is 5.964 g/cm³."]}, "run_times": ["melt and quench on the learned potential PET-MAD-S 1.6 (with VASP's single points, to correct its pressure), 6 runs (100 to 102 atoms): 4,233 to 8,040 s each on 4 vCPUs (AMD EPYC, Intel Xeon).", "r²SCAN+rVV10 relaxation in VASP, 6 runs (100 to 102 atoms): 534 to 1,602 s each on 16 vCPUs (AMD EPYC, Intel Xeon).", "r²SCAN response to a field in VASP, 4 runs (100 to 102 atoms): 1,250 to 3,125 s each on 16 vCPUs (AMD EPYC, Intel Xeon).", "r²SCAN response to a field in VASP (again, by damped steps, as the Born charges had missed their sum rule), 4 runs (100 to 102 atoms): 1,777 to 4,418 s each on 16 vCPUs (AMD EPYC, Intel Xeon).", "r²SCAN+rVV10 force constants in VASP, 4 runs (100 to 102 atoms): 792 to 1,994 s each on 16 vCPUs (AMD EPYC, Intel Xeon).", "r²SCAN+rVV10 elastic constants in VASP, 6 runs (100 to 102 atoms): 1,396 to 2,723 s each on 16 vCPUs (AMD EPYC, Intel Xeon).", "HSE06 levels in VASP, 4 runs (100 to 102 atoms): 339 to 917 s each on 16 vCPUs (AMD EPYC, Intel Xeon).", "r²SCAN optical spectrum in VASP, 4 runs (100 to 102 atoms): 781 to 1,678 s each on 16 vCPUs (AMD EPYC, Intel Xeon)."]}